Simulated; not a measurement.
{"formula": "Ti2VAl3", "space_group": "Cmmm", "property": "altermagnetism and spin splitting", "method": {"name": "r²SCAN", "program": "dft", "known_error": "Its classing of a given order agreed with a second analysis for all 137 antiferromagnets in our tests, so it is as sure as the calculated order and structure."}, "notes": ["The remaining notes are on the crystal's structure and ground state.", "r²SCAN can give a metal moments that are too large, or that the real one lacks, and can choose the wrong order."], "structure": {"cell": {"a": 3.957, "b": 11.754, "c": 4.031}, "sites": [["Ti", "4i", 0, 0.3378, 0], ["V", "2a", 0, 0, 0], ["Al", "2c", 0.5, 0, 0.5], ["Al", "4j", 0, 0.1657, 0.5]], "relaxed_in": "r²SCAN", "starting_structure": "a calculated one from the Alexandria database"}, "values": {"is_altermagnet": false, "largest_spin_moment_within_a_sphere_μB": 1.54}, "ground_state": {"method": "r²SCAN", "program": "dft", "energy_above_hull_meV_per_atom": 7, "magnetic_order": "antiferromagnetic"}, "notes_on_the_results": {"notes": ["In the calculated order, spins are parallel out to 3.96 Å, and opposed in all of the V–V pairs at 4.03 Å and in all at 5.65 Å. The real crystal's pattern can be another.", "It isn't an altermagnet, since a translation takes one spin's atoms to the other's, which makes the two spins' bands the same at every k-point. None of the orders that were searched is one."]}}